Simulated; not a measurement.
{"formula": "TlAgThSe3", "space_group": "Cmcm", "property": "orbital make-up of the electronic states", "method": {"name": "r²SCAN+rVV10, with Löwdin's projections of the states", "program": "our DFT code", "known_error": "In our tests on 61 crystals, our DFT code and VASP agreed within 0.05 eV on a centre and 1 point on a share nine times in ten, but another choice of orbitals often changes a share by 10 to 60% of itself, and typically moves a centre by 0.1 eV, or by 0.3 for an early metal's d and 0.7 for a metal's p."}, "notes": ["Our DFT code projects the states on free atoms' orbitals, made orthogonal by Löwdin's method, and our own script averages over energy, so counts and shares are approximate.", "A shell's centre is the mean energy of the middle 80% of its filled states, over all its element's atoms, and its marks are the means around their 10% and 90% points. Its count includes its share of the bonds, so a formally empty shell has one too.", "Energies are from the valence-band top, and states are counted down to −12 eV, or −17 for Tl 6s, Tl 6p, Th 6d and Se 4p. A shell may have gaps between its marks, so its centre is a mean and needn't be a level. Weight in a distant band can pull a mark far out, and the centre too.", "The shares of the highest filled and the lowest empty state are means over any states that are degenerate with them. Those within 0.3 eV can differ, since a flatter band nearby can outweigh that state.", "In reality the 5f states of Th are much changed by spin–orbit coupling and by correlation, which are left out, so their figures are only a rough guide.", "The rest of the states lies in shells that aren't named, such as most elements' outer s, or in no orbital, as between the atoms. Most metals' empty p shells aren't projected on, so their neighbours' counts and shares take in part of that weight.", "The d shell of Th is wide enough to take in part of the neighbours' states, so its weight in the filled states can be too high.", "The f shell of Th is empty in the free atom, so its count is mixed in from other states, and its weight in the filled states depends much on the projection.", "r²SCAN puts the empty f levels of Th too low, so their share of the lowest empty states can be too high.", "These states are calculated without spin–orbit coupling, which would split Se 4p, Th 5f, Th 6d and Tl 6p.", "The remaining notes are on the crystal's structure and ground state.", "r²SCAN+rVV10 puts Cu's and Ag's filled d levels too high, so such a compound's gap is typically 0.6 to 1.1 eV too narrow, and can close."], "values": {"filled_shells": {"Tl 6s": {"electrons_per_atom": 1.9, "centre_eV": -4.36, "lower_mark_eV": -5.6, "upper_mark_eV": -1.1}, "Tl 6p": {"electrons_per_atom": 0.9, "centre_eV": null, "lower_mark_eV": null, "upper_mark_eV": -1.1}, "Ag 4d": {"electrons_per_atom": 9.8, "centre_eV": -3.81, "lower_mark_eV": -4.4, "upper_mark_eV": -1.8}, "Th 6d": {"electrons_per_atom": 2.3, "centre_eV": null, "lower_mark_eV": null, "upper_mark_eV": -1.1}, "Th 5f": {"electrons_per_atom": 0.6, "centre_eV": -1.18, "lower_mark_eV": -3.6, "upper_mark_eV": -0.4}, "Se 4p": {"electrons_per_atom": 4.5, "centre_eV": -2.03, "lower_mark_eV": -4.3, "upper_mark_eV": -0.6}}, "shares_within_0.3_eV_of_the_valence_band_top_percent": {"Se 4p": 65, "Ag 4d": 13, "Tl 6s": 9, "Th 5f": 8, "Th 6d": 2, "Tl 6p": 1, "the rest": 2}, "shares_within_0.3_eV_of_the_conduction_band_bottom_percent": {"Th 6d": 36, "Tl 6p": 27, "Th 5f": 19, "Se 4p": 7, "Ag 4d": 1, "the rest": 10}, "shares_of_the_highest_filled_state_percent": {"Se 4p": 55, "Tl 6s": 18, "Ag 4d": 14, "Th 5f": 9, "Tl 6p": 2, "the rest": 2}, "shares_of_the_lowest_empty_state_percent": {"Th 6d": 41, "Tl 6p": 20, "Se 4p": 13, "Ag 4d": 2, "the rest": 25}}, "structure": {"cell": {"a": 4.292, "b": 14.073, "c": 11.041}, "sites": [["Tl", "4c", 0, 0.2525, 0.25], ["Ag", "4c", 0, 0.5437, 0.25], ["Th", "4a", 0, 0, 0], ["Se", "4c", 0, 0.9278, 0.25], ["Se", "8f", 0, 0.3631, 0.5455]], "relaxed_in": "r²SCAN+rVV10", "starting_structure": "a calculated one from the Alexandria database"}, "ground_state": {"method": "r²SCAN+rVV10", "program": "our DFT code", "energy_above_hull_meV_per_atom": 0, "magnetic_order": "none"}, "notes_on_the_results": {"notes": ["Part of Tl 6p lies far down, among the s bands, which pull its lower mark down to −12.2 eV, and can pull its centre too, which comes out at −3.86 eV, so neither is given as a value.", "Part of Th 6d lies far down, among the s bands, which pull its lower mark down to −11.2 eV, and can pull its centre too, which comes out at −3.33 eV, so neither is given as a value."]}, "run_times": {"this_property": ["Our DFT code, r²SCAN+rVV10 single point with density of states (12 atoms, 108 k-points, 980-point k-mesh for the density of states): 46 s on 16 vCPUs (Intel Xeon)."]}}